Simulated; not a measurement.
{"formula": "FeNi3", "space_group": "Pm-3m", "property": "the elastic constants, and the bulk, shear and Young's moduli, in HSE06+D3", "method": {"name": "small strains in HSE06, starting from the crystal as relaxed in HSE06+D3", "program": "dft", "run_in": "HSE06+D3", "in_general": "The crystal is relaxed in HSE06, with D3 dispersion if its ground state is in HSE06+D3 or has layers, chains or molecules, and strained slightly along each independent direction, in its magnetic order. Each cell's atoms are relaxed on a coarse k-mesh, and r²SCAN's change of stress on a fine one corrects for that, except in magnetic, correlated or nearly gapless insulators. The moduli are Hill's means at 0 K. The DFT code relaxes the crystal and each strained cell's atoms, and gives the stresses. Our own scripts combine them and fit the constants."}, "caution": "Some of these results are doubtful; see the notes after them.", "structure": {"cell": {"a": 3.51}, "sites": [["Fe", "1a", 0, 0, 0], ["Ni", "3c", 0, 0.5, 0.5]], "relaxed_in": "HSE06+D3", "starting_structure": "a measured one from the Crystallography Open Database"}, "values": {"bulk_modulus_in_HSE06+D3_in_GPa": 200, "shear_modulus_in_HSE06+D3_in_GPa": 109, "Young's_modulus_in_HSE06+D3_in_GPa": 277}, "notes_on_the_results": {"notes": ["The DFT code strained the relaxed crystal in HSE06+D3. Its largest moment is 3.53 μB. Its stresses are corrected for a coarse k-mesh by runs of r²SCAN+rVV10. r²SCAN has next to no gap there, so that correction is rough. HSE06 is poor for d metals. In a magnetic alloy or element, HSE06+D3 has several states of the d orbitals, and one of lower symmetry may lie below this one. In our tests in HSE06 one did in four of eight such metals, by 0.04 to 0.21 eV per atom.", "Elastic constants in GPa (atoms relaxed under strains of about 2%): C₁₁ = 280, C₁₂ = 160, C₄₄ = 163.", "A polycrystal, by Hill's mean: bulk modulus 200 GPa, shear modulus 109 GPa, Young's modulus 277 GPa, Poisson's ratio 0.27.", "With 686 k-points on the coarse mesh in place of 500, the bulk and shear moduli are 198 and 111 GPa, and single strains' stiffnesses move by up to 3%.", "Held at the hybrid's lattice and not its own, and with its atoms relaxed, r²SCAN+rVV10 gives a bulk modulus of 211 GPa and a shear modulus of 107 GPa."], "on_the_method": {"caveats": ["The DFT code strained the relaxed crystal in HSE06+D3. Its largest moment is 3.53 μB. Its stresses are corrected for a coarse k-mesh by runs of r²SCAN+rVV10.", "With 686 k-points on the coarse mesh in place of 500, the bulk and shear moduli are 198 and 111 GPa, and single strains' stiffnesses move by up to 3%.", "r²SCAN has next to no gap there, so that correction is rough. HSE06 is poor for d metals. In a magnetic alloy or element, HSE06+D3 has several states of the d orbitals, and one of lower symmetry may lie below this one. In our tests in HSE06 one did in four of eight such metals, by 0.04 to 0.21 eV per atom."]}}, "run_times": {"this_calculation": ["r²SCAN+rVV10 relaxation in a fixed cell for the elastic constants, 3 runs (4 atoms, 21×21×21 k-mesh, spin-polarised, 1 step): 22 to 79 s each on 16 vCPUs (AMD EPYC), summing to 3.0 min.", "HSE06+D3 relaxation in a fixed cell for the elastic constants, 3 runs (4 atoms, 500 k-points, spin-polarised, 1 step): 74 s to 2.2 min each on 16 vCPUs, summing to 5.3 min.", "r²SCAN+rVV10 single point for the elastic constants, 6 runs (4 atoms, spin-polarised): from 11 s (500 k-points) to 79 s (21×21×21 k-mesh) on 4 vCPUs (Intel Xeon), summing to 4.2 min.", "r²SCAN+rVV10 single point for the elastic constants, 2 runs (4 atoms, 21×21×21 k-mesh, spin-polarised): 66 s to 1.8 min each on 16 vCPUs.", "HSE06+D3 single point for the elastic constants, 2 runs (4 atoms, 686 k-points, spin-polarised): 2.1 to 3.0 min each on 16 vCPUs (AMD EPYC).", "Together these used 4.6 vCPU-hours."]}}